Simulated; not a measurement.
{"formula": "Y5CTe5", "space_group": "C2/m", "property": "optical response and colour of a metal", "method": {"name": "r²SCAN+rVV10", "program": "dft", "known_error": "In our tests on 21 metals, its reflectance near 633 nm missed the measured one by 4 percentage points in the median, but by 19 to 28 in copper, TiN and AuAl₂, and in an earlier test by 38 in VN."}, "notes": ["The spectrum is that of independent particles, without local fields or spin–orbit coupling. The free electrons' damping isn't calculated, but taken as 0.1 eV. The transitions between bands are smeared by 0.1 eV, and their lifetimes, which would smooth peaks and dips, are left out.", "A reflectance is a flat surface's at normal incidence, and the colour is that of its mirror reflection in daylight. They and ε are means over polarisations. The film is free-standing and has that mean ε, and the sunlight is AM1.5G. The sphere is far smaller than the wavelength, and a value for a range is a mean over photon energy.", "The lowest plasmon is taken as the first energy at which ε₁ rises through zero with an ε₂ under 2, or under 5 if that zero is sharp. The strongest peak of energy loss can lie far higher."], "structure": {"cell": {"a": 13.335, "b": 5.993, "c": 8.364, "beta": 109.26}, "sites": [["Y", "2a", 0, 0, 0], ["Y", "4i", 0.3562, 0, 0.1405], ["Y", "4i", 0.3591, 0, 0.7135], ["C", "2b", 0, 0.5, 0], ["Te", "2d", 0, 0.5, 0.5], ["Te", "4i", 0.1597, 0, 0.8151], ["Te", "4i", 0.1792, 0, 0.3349]], "relaxed_in": "r²SCAN+rVV10", "starting_structure": "a calculated one from the Alexandria database"}, "values": {"unscreened_plasma_energy_of_free_electrons_eV": 2.43, "least_unscreened_plasma_energy_over_polarisations_eV": 2.07, "polarisation_of_plasmon_and_onset": "in the direction in which the crystal conducts best", "lowest_plasmon_eV": 0.96, "interband_onset_eV": null, "width_of_clear_window_above_plasmon_eV": 0.65, "reflectance_percent": {"450 nm": 33, "550 nm": 31, "633 nm": 32, "650 nm": 32}, "permittivity_at_633_nm": {"ε1": 11, "ε2": 5.2}, "interband_ε2": {"0.5 eV": 2.4, "0.75 eV": 0.93, "1 eV": 0.34, "1.25 eV": 0.29, "1.5 eV": 1.2, "2 eV": 5.5, "3 eV": 8.0, "5 eV": 8.2}, "colour_CIELAB": {"L*": 63, "a*": 1, "b*": -1, "C*": 2}, "sunlight_absorbed_by_an_opaque_piece_percent": 70, "daylight_through_a_10_nm_film_percent": 49, "width_of_hyperbolic_range_eV": 0.09, "absorption_of_a_small_sphere_in_water_um2_per_um3": {"400 to 700 nm": 8.0, "700 to 1350 nm": 1.7}, "mean_interband_ε2_from_800_to_2500_nm": 0.8}, "ground_state": {"method": "r²SCAN+rVV10", "program": "dft", "energy_above_hull_meV_per_atom": 79, "magnetic_order": "none"}, "notes_on_the_results": {"notes": ["The free electrons' plasma energy is 2.43 eV (2.8 along b, 2.3 at 32° from a and 2.1 at 12° from c). The plasmon is given for light polarised in the direction in which the crystal conducts best. With the transitions between bands, the lowest plasmon lies at 0.96 eV, where that polarisation's ε₁ rises through zero and ε₂, with the free electrons' part, is 1.0.", "Up to 8 eV, the mean ε₂ of the transitions between bands has local peaks of 10 at 3.6 eV and 9.0 at 5.8 eV. For light polarised in the direction in which the crystal conducts best, the ε₂ of the transitions between bands is already over 1 at 0.3 eV, the lowest energy that is looked at, so no onset is given. But it falls under 1 higher up. Counting only energies below 5 eV, it stays there longest from 0.55 eV, and that stretch ends at 1.61 eV. It stays under 1 from the plasmon up to 1.61 eV, which is a clear window of 0.65 eV.", "At 633 nm, depending on the polarisation, the reflectance runs from 29 to 34%, a contrast of 4 points by the unrounded values.", "Between 0.5 and 5 eV, a small sphere of it in water absorbs with its most prominent peak at 0.83 eV, where its cross-section for each volume is 22 μm² per μm³ and ε is −3.5 + 1.6i for the polarisation that absorbs most. By 5 eV that cross-section has risen further, to 38. The sphere's plasmon needs ε₁ near −3.5 and a small ε₂.", "From 0.82 eV to 0.91 eV the crystal is hyperbolic: ε₁ is negative for one polarisation and positive for another, and in both larger in size than ε₂. The loss matters least at 0.87 eV, where ε is −2.3 + 1.4i along b and 3.1 + 1.8i at 15° from c. Its lower end is set by the positive ε₁, and just beyond it ε is 2.0 + 2.3i at 15° from c. Its upper end is set by the negative ε₁, and just beyond it ε is −1.0 + 1.2i along b.", "The remaining notes are on the crystal's structure and ground state.", "The ground state's Fermi level lies about 0.7 eV above a gap of about 0.4 eV, with 1 electron between them for every 11 atoms."]}, "run_times": {"this_property": ["r²SCAN+rVV10 single point with independent-particle optics (11 atoms, 240 k-points, 60-point k-mesh for the optics, 182 bands, k·p interpolation between the k-points): 68 s on 16 vCPUs (Intel Xeon)."]}}